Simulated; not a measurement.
{"series": "Binding of L, with a charge of −1, to give Zr(IV) with 5 × L, at a net charge of −1", "what_changes": "the ligand L", "about": "These values are gathered from the members' own records, and the series may have further members that aren't given here. A pair of members is compared in the methods that have both. The methods disagree on it if two put it in opposite orders, each by more than any stated margin, and it's otherwise too close to tell if one is within that margin. Signs are counted likewise. A percentage is null where the mean size is within the margin. Agreement between methods doesn't show that they're right.", "quantities": [{"quantity": "log₁₀ K of binding, with 12 outer waters", "methods_and_checks": ["Single points in def2-TZVPD and SMD water, with any CCSD(T) in a local approximation (DLPNO) and near its basis limit, on B3LYP-D4's structures and vibrations of the lowest forms that a learned potential proposed, at 25 °C. Any CCSD(T) has ωB97M-V's outer waters. All methods share their arrangements, which scatter by about 6 kJ/mol a solute, so small differences between members may be chance. Against 553 binding constants that were measured, or follow from measured constants, ωB97M-V's values with 12 outer waters were 2.5 powers of ten off on average (50% of their mean size), with a mean error of +1.8. The other methods' average misses were: PBE0-D3(BJ) 3.3, r²SCAN-D4 2.9, CCSD(T) 2.5 (on 131). Between like-charged cases that differ only in the ion or the ligand, the 2741 changes were off by 67% of their measured mean size, and 92% of the 1754 of a power of ten or more had the right sign. Within one oxidation state, the 2708 changes were off by 67% of their measured mean size, and 92% of the 1736 of a power of ten or more had the right sign. The check of ωB97M-V, whose marks were 2 powers of ten, 50% and 85%, was missed."], "members": [{"member": "chloride, as Cl⁻", "note": "[ZrCl₄(H₂O)₂] + Cl⁻ ⇌ [ZrCl₅(H₂O)]⁻ + H₂O.", "ωB97M-V": -0.7, "PBE0-D3(BJ)": -0.8, "r²SCAN-D4": -1.7, "CCSD(T)": 0.5}, {"member": "fluoride, as F⁻", "note": "[ZrF₄(H₂O)₄] + F⁻ ⇌ [ZrF₅(H₂O)]⁻ + 3 H₂O.", "ωB97M-V": 3.0, "PBE0-D3(BJ)": 6.7, "r²SCAN-D4": 3.2, "CCSD(T)": 5.6}], "agreement": {"margin": 0.5, "all methods": {"on_each_member's_sign": {"agree": 1, "disagree": 0, "too_close_to_tell": 1}, "on_each_pair's_order": {"agree": 1, "disagree": 0}}, "PBE0-D3(BJ) against ωB97M-V": {"on_each_member's_sign": {"agree": 2, "disagree": 0}, "on_each_pair's_order": {"agree": 1, "disagree": 0}, "mean_difference": 1.8, "mean_absolute_difference_as_percent_of_the_mean_size": 102.7, "mean_absolute_difference_in_changes_between_members_as_percent_of_their_mean_size": 102.7}, "r²SCAN-D4 against ωB97M-V": {"on_each_member's_sign": {"agree": 2, "disagree": 0}, "on_each_pair's_order": {"agree": 1, "disagree": 0}, "mean_difference": -0.4, "mean_absolute_difference_as_percent_of_the_mean_size": 32.4, "mean_absolute_difference_in_changes_between_members_as_percent_of_their_mean_size": 32.4}, "CCSD(T) against ωB97M-V": {"on_each_member's_sign": {"agree": 1, "disagree": 0, "too_close_to_tell": 1}, "on_each_pair's_order": {"agree": 1, "disagree": 0}, "mean_difference": 1.9, "mean_absolute_difference_as_percent_of_the_mean_size": 102.7, "mean_absolute_difference_in_changes_between_members_as_percent_of_their_mean_size": 37.8}}}, {"quantity": "log₁₀ K of binding, with no outer waters", "methods_and_checks": ["Single points in def2-TZVPD and SMD water, with any CCSD(T) in a local approximation (DLPNO) and near its basis limit, on B3LYP-D4's structures and vibrations of the lowest forms that a learned potential proposed, at 25 °C. Each species' form was chosen by ωB97M-V, allowing for outer waters, and so needn't be its lowest without them, or in another method. Against 553 binding constants that were measured, or follow from measured constants, ωB97M-V's values with no outer waters were 9.3 powers of ten off on average (185% of their mean size), with a mean error of +9.3. The other methods' average misses were: PBE0-D3(BJ) 10.0, r²SCAN-D4 10.1, LC-ωPBE-D3(BJ) 10.4, CCSD(T) 9.1 (on 188). Between like-charged cases that differ only in the ion or the ligand, the 2741 changes were off by 121% of their measured mean size, and 93% of the 1754 of a power of ten or more had the right sign. Within one oxidation state, the 2708 changes were off by 120% of their measured mean size, and 93% of the 1736 of a power of ten or more had the right sign. The check of ωB97M-V, whose marks were 2 powers of ten, 50% and 85%, was missed."], "members": [{"member": "chloride, as Cl⁻", "note": "[ZrCl₄(H₂O)₂] + Cl⁻ ⇌ [ZrCl₅(H₂O)]⁻ + H₂O.", "ωB97M-V": 8.0, "PBE0-D3(BJ)": 8.6, "r²SCAN-D4": 8.3, "LC-ωPBE-D3(BJ)": 8.6, "CCSD(T)": 9.2}, {"member": "fluoride, as F⁻", "note": "[ZrF₄(H₂O)₄] + F⁻ ⇌ [ZrF₅(H₂O)]⁻ + 3 H₂O.", "ωB97M-V": 22.5, "PBE0-D3(BJ)": 24.6, "r²SCAN-D4": 22.8, "LC-ωPBE-D3(BJ)": 24.5, "CCSD(T)": 25.1}], "agreement": {"margin": 0.5, "all methods": {"on_each_member's_sign": {"agree": 2, "disagree": 0}, "on_each_pair's_order": {"agree": 1, "disagree": 0}}, "PBE0-D3(BJ) against ωB97M-V": {"on_each_member's_sign": {"agree": 2, "disagree": 0}, "on_each_pair's_order": {"agree": 1, "disagree": 0}, "mean_difference": 1.35, "mean_absolute_difference_as_percent_of_the_mean_size": 8.9, "mean_absolute_difference_in_changes_between_members_as_percent_of_their_mean_size": 10.3}, "r²SCAN-D4 against ωB97M-V": {"on_each_member's_sign": {"agree": 2, "disagree": 0}, "on_each_pair's_order": {"agree": 1, "disagree": 0}, "mean_difference": 0.3, "mean_absolute_difference_as_percent_of_the_mean_size": 2.0, "mean_absolute_difference_in_changes_between_members_as_percent_of_their_mean_size": 0.0}, "LC-ωPBE-D3(BJ) against ωB97M-V": {"on_each_member's_sign": {"agree": 2, "disagree": 0}, "on_each_pair's_order": {"agree": 1, "disagree": 0}, "mean_difference": 1.3, "mean_absolute_difference_as_percent_of_the_mean_size": 8.5, "mean_absolute_difference_in_changes_between_members_as_percent_of_their_mean_size": 9.7}, "CCSD(T) against ωB97M-V": {"on_each_member's_sign": {"agree": 2, "disagree": 0}, "on_each_pair's_order": {"agree": 1, "disagree": 0}, "mean_difference": 1.9, "mean_absolute_difference_as_percent_of_the_mean_size": 12.5, "mean_absolute_difference_in_changes_between_members_as_percent_of_their_mean_size": 9.7}}}, {"quantity": "the product's shortest bond from the centre to that ligand, in Å", "methods_and_checks": ["B3LYP-D4 in C-PCM water, with no outer waters. Each species' form was chosen by ωB97M-V, allowing for outer waters, and so needn't be its lowest without them, or in another method."], "members": [{"member": "chloride, as Cl⁻", "note": "In [ZrCl₅(H₂O)]⁻.", "B3LYP-D4": 2.424}, {"member": "fluoride, as F⁻", "note": "In [ZrF₅(H₂O)]⁻.", "B3LYP-D4": 1.981}]}]}